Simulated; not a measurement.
{"title": "The residual resistivity of Ni2Al3 (D513) with a long-range order of 0.75", "composition, at.%": {"Al": 60.0, "Ni": 40.0}, "the perfect crystal": "Ni2Al3 (D513), P-3m1 (164)", "series": ["The residual resistivity of Ni2Al3 (D513) as it loses its order", "The residual resistivity of aluminides with a long-range order of about 0.75"], "method": "The Kubo–Greenwood formula, summed by our own script on the levels and velocities of plane-wave PAW DFT in VASP 6.6.1, in r²SCAN, PBEsol and LDA, all on structures that PBEsol relaxed at 400 eV on 2×2×2 k-points. Each method has one self-consistent run on each cell, on 8 other inequivalent k-points, at 400 eV, with a Gaussian smearing of 0.1 eV and the PBE PAW datasets Al and Ni. These cells have no spin, since PBEsol, begun with parallel moments, had kept none over 0.15 μB by the end of its relaxation, though its iterations can lose weak ones. A periodic cell conducts perfectly by itself, so each one's conductivity, as a mean over directions, was summed with an added scattering rate η of 0.1 to 0.5 eV (a Lorentzian's half width), and fitted to 1/(ρ + aη) + cη. The result is the cells' mean ρ, and the extrapolation is our own. The atoms are at rest, so it leaves out phonons, as well as grain boundaries, surfaces, spin–orbit coupling and localisation beyond the cell.", "structures found by": "Three supercells of different shapes each had 120 Al and 80 Ni sites. In each, 12 random atoms of each element swapped places. The long-range order is 1 less the shares of each element's sites that hold the other, so that 0 is random. Each cell was shaken and relaxed on the learned potential PET-MAD, and PBEsol then relaxed its atoms and its cell. The disorder is frozen in, and wasn't annealed. We didn't calculate whether the crystal would hold so much, or would hold it in this form, so a real film may instead have other defects, clusters or a second phase.", "our tests": "We compared about 680 of our results with about 3 defects for each 100 sites, in PBEsol, with the dilute limit by another method and program, which they needn't match exactly. In hosts with ample carriers, about 530 defects with no spin gave a median of 0.99 times that limit, with four fifths between 0.78 and 1.22 times, and all between 0.3 and 2.5. Another 70 weak scatterers, whose limit is under 5 µΩ·cm, gave 0.8 to 2.3 times, and 34 that were run with spin 0.2 to 1.9. In semimetals and other hosts with few carriers, 46 gave 0.1 to 3.3 times. That leaves out the cases that we call unresolved and ten whose guests lay in another place, and no larger amount was compared. The functionals share these errors, so their spread is no bound on them.", "lab check": "This method narrowly passed its lab check on crystals. r²SCAN (or PBEsol, for three with moments) was off by a factor of 1.32 on average, where our limit for passing is 1.35, against the measured residual resistivities of 21 crystals with 2 to 26% of vacancies or solutes. It gave 0.6 to 1.3 times the measured value, but 3.5 times for one nitride whose perfect crystal is unstable. It put in the right order all ten pairs that differ only in amount, and whose measured values differ by over 20%. None had interstitials or exchanged atoms, and none was of NiAl, TiN, Ru, Mo, Rh or Ir.", "results": {"r²SCAN": {"the residual resistivity, in µΩ·cm": 72.5, "the same from each cell alone, µΩ·cm": [68.9, 69.9, 78.8], "the same from η of 0.2 to 0.6 eV, µΩ·cm": 76.6, "the same for the perfect crystal, which should give zero, µΩ·cm": 0.9, "states at the Fermi level, per eV and atom": 0.32, "the perfect crystal's states there": 0.25, "energy over the perfect crystal, eV per atom": 0.163}, "PBEsol": {"the residual resistivity, in µΩ·cm": 65.9, "the same from each cell alone, µΩ·cm": [63.6, 63.5, 70.4], "the same from η of 0.2 to 0.6 eV, µΩ·cm": 69.7, "the same for the perfect crystal, which should give zero, µΩ·cm": 1.0, "states at the Fermi level, per eV and atom": 0.35, "the perfect crystal's states there": 0.28, "energy over the perfect crystal, eV per atom": 0.153}, "LDA": {"the residual resistivity, in µΩ·cm": 64.5, "the same from each cell alone, µΩ·cm": [62.3, 62.1, 69.2], "the same from η of 0.2 to 0.6 eV, µΩ·cm": 68.3, "the same for the perfect crystal, which should give zero, µΩ·cm": 1.0, "states at the Fermi level, per eV and atom": 0.34, "the perfect crystal's states there": 0.28, "energy over the perfect crystal, eV per atom": 0.159}}, "the methods' range, as % of their mean": 12, "each element's rough share of the states at the Fermi level within the atoms' spheres, in r²SCAN, %": {"Al": 13, "Ni": 87}, "the relaxed cells, in PBEsol": {"density, g/cm³": 4.8, "the perfect crystal's density, g/cm³": 4.89, "swelling over the perfect crystal with as many sites, % by volume (unsure by 0.5 points or more)": 1.9, "the largest principal strain of any cell against the perfect crystal, at equal volumes, % (unsure by up to 2 points)": 0.5, "rms move of the atoms from their sites, Å": 0.3, "shortest and typical distance from an atom of the first element to the nearest of the second, Å": {"Ni–Ni": [2.34, 2.57], "Ni–Al": [2.25, 2.37], "Al–Al": [2.45, 2.65]}}, "the first cell": {"vectors, Å": [[-6.053, 10.482, 4.858], [12.075, 6.973, -0.005], [-2.032, 3.531, -14.672]], "atoms, Å": [["Al", -2.01, 3.53, -14.6], ["Al", -2.07, 5.9, -11.55], ["Al", -0.03, 4.76, -13.03], ["Al", 0.25, 4.62, -10.46], ["Al", 9.94, 10.59, -9.56], ["Al", -2.28, 5.93, -6.79], ["Al", -0.09, 4.9, -7.85], ["Al", 10.03, 10.2, -4.82], ["Al", -2.03, 5.84, -1.66], ["Al", 0.01, 4.4, -3.02], ["Al", -1.96, 5.82, -4.25], ["Al", -2.01, 3.51, -0.05], ["Al", -3.95, 9.5, -11.5], ["Al", -2.08, 8.19, -12.97], ["Al", 7.96, 13.98, -10.0], ["Al", -4.07, 9.38, -6.61], ["Al", -2.07, 8.35, -8.14], ["Al", 7.97, 14.01, -5.06], ["Al", -3.85, 9.54, -1.76], ["Al", -1.75, 8.35, -3.13], ["Al", -3.95, 7.07, -0.19], ["Al", -3.95, 9.36, 3.16], ["Al", -2.01, 8.26, 1.67], ["Al", -6.06, 10.53, -9.8], ["Al", -5.87, 12.71, -6.87], ["Al", -3.87, 11.52, -8.16], ["Al", -5.86, 10.33, -4.65], ["Al", 0.05, 2.21, -6.55], ["Al", -5.98, 12.8, -4.28], ["Al", -5.97, 10.52, 0.05], ["Al", -0.12, 2.05, -1.78], ["Al", -3.9, 11.63, 1.68], ["Al", 2.05, 3.39, -5.06], ["Al", 2.05, 5.84, -1.66], ["Al", 4.1, 4.53, -3.14], ["Al", 1.88, 5.86, -4.28], ["Al", 1.97, 3.49, -0.11], ["Al", -0.17, 9.46, -11.48], ["Al", 1.8, 8.25, -12.99], ["Al", -0.05, 7.18, -9.7], ["Al", -0.09, 9.55, -6.77], ["Al", 2.2, 8.22, -8.24], ["Al", 2.15, 8.19, -5.64], ["Al", -0.08, 7.02, -5.64], ["Al", 1.78, 8.41, -2.99], ["Al", -0.02, 7.05, -0.13], ["Al", 0.03, 9.3, 3.22], ["Al", 1.93, 8.19, 1.69], ["Al", -2.14, 12.88, -6.7], ["Al", -0.05, 11.85, -8.16], ["Al", -2.04, 10.56, -4.9], ["Al", -2.13, 12.26, -1.81], ["Al", 0.01, 11.31, -3.13], ["Al", -1.97, 12.78, 3.17], ["Al", -0.14, 11.55, 1.66], ["Al", -4.03, 14.04, -9.59], ["Al", 2.3, 6.11, -11.66], ["Al", -2.28, 15.19, -5.32], ["Al", -3.81, 13.93, -3.62], ["Al", 2.39, 5.77, -6.9], ["Al", -1.26, 14.65, -2.88], ["Al", 3.97, 6.98, -14.43], ["Al", 3.94, 9.21, -11.56], ["Al", 6.05, 8.23, -12.98], ["Al", 5.73, 8.22, -8.09], ["Al", 4.22, 6.97, -4.86], ["Al", 3.95, 9.55, -1.86], ["Al", 6.0, 8.19, -3.23], ["Al", 6.01, 8.09, -0.67], ["Al", 3.91, 6.93, 0.2], ["Al", 2.0, 12.64, -11.62], ["Al", 4.27, 11.74, -12.77], ["Al", 1.97, 10.55, -9.81], ["Al", 2.12, 12.81, -6.8], ["Al", 4.09, 11.49, -8.04], ["Al", 2.13, 10.56, -5.04], ["Al", 2.19, 12.87, -1.63], ["Al", 1.94, 12.89, -4.19], ["Al", 1.92, 10.42, -0.2], ["Al", 1.74, 12.76, 3.17], ["Al", 3.82, 11.57, 1.67], ["Al", 1.84, 15.04, -10.42], ["Al", -0.44, 16.55, -6.69], ["Al", 1.7, 15.18, -7.9], ["Al", -0.03, 14.06, -5.45], ["Al", 6.11, 6.03, -6.55], ["Al", 1.89, 15.32, -3.15], ["Al", -0.01, 13.97, -0.13], ["Al", 6.08, 5.65, -1.75], ["Al", 1.97, 14.94, 1.69], ["Al", 7.97, 7.14, -4.81], ["Al", 8.37, 9.22, -1.89], ["Al", 8.15, 6.9, 0.11], ["Al", 7.86, 11.83, -12.89], ["Al", 6.01, 10.58, -10.04], ["Al", 5.97, 12.87, -6.66], ["Al", 7.89, 11.6, -8.07], ["Al", 5.85, 10.54, -4.92], ["Al", 5.45, 12.9, -1.97], ["Al", 7.79, 11.64, -3.07], ["Al", 6.05, 10.51, -0.06], ["Al", 6.12, 12.83, 3.18], ["Al", 8.21, 11.4, 1.8], ["Al", 5.89, 12.95, 0.58], ["Al", 4.16, 13.91, -9.8], ["Al", 3.97, 16.08, -6.72], ["Al", 6.08, 15.14, -8.11], ["Al", 4.14, 14.04, -4.74], ["Al", 4.11, 16.08, -1.91], ["Al", 6.31, 15.07, -3.15], ["Al", 4.01, 16.42, 3.2], ["Al", 6.19, 15.25, 1.78], ["Al", 3.99, 16.21, 0.61], ["Al", 1.97, 17.59, -9.76], ["Al", 7.97, 9.41, -11.54], ["Al", 3.99, 18.61, -8.17], ["Al", 4.03, 18.57, -5.6], ["Al", 1.79, 17.41, -4.91], ["Al", 7.95, 9.34, -6.62], ["Al", 3.82, 18.53, -3.04], ["Ni", -0.01, 2.34, 0.7], ["Ni", -2.01, 5.9, -9.14], ["Ni", -0.05, 4.66, -5.44], ["Ni", -0.02, 4.68, -0.71], ["Ni", -2.03, 5.84, 0.74], ["Ni", -2.07, 8.18, -10.52], ["Ni", -4.07, 9.32, -9.11], ["Ni", -2.07, 8.18, -5.63], ["Ni", -3.88, 9.24, -4.16], ["Ni", -1.99, 8.19, -0.74], ["Ni", -4.0, 9.32, 0.68], ["Ni", -4.05, 11.74, -10.53], ["Ni", -6.07, 12.84, -9.15], ["Ni", -4.07, 11.73, -5.63], ["Ni", -4.18, 11.63, -3.17], ["Ni", -4.06, 11.62, -0.65], ["Ni", 0.06, 2.32, -4.16], ["Ni", -4.02, 11.63, 4.12], ["Ni", 4.03, 4.65, -0.73], ["Ni", 1.89, 5.82, 0.72], ["Ni", 1.9, 8.25, -10.59], ["Ni", -0.01, 9.45, -9.08], ["Ni", -0.02, 9.35, -1.71], ["Ni", 0.1, 9.25, -4.46], ["Ni", 2.05, 8.12, -0.69], ["Ni", -0.02, 9.31, 0.71], ["Ni", -0.01, 11.74, -10.55], ["Ni", -2.04, 10.54, -9.85], ["Ni", -2.07, 12.83, -9.09], ["Ni", 0.07, 11.71, -5.61], ["Ni", -1.85, 12.83, -4.25], ["Ni", 0.0, 11.69, -0.75], ["Ni", -1.98, 10.47, -0.03], ["Ni", -2.0, 12.81, 0.64], ["Ni", -2.09, 15.15, -10.43], ["Ni", -2.03, 15.11, -7.9], ["Ni", 1.92, 5.9, -13.98], ["Ni", 1.86, 5.81, -9.19], ["Ni", 4.01, 4.71, -5.52], ["Ni", 6.03, 5.88, 0.65], ["Ni", 6.0, 8.23, -10.53], ["Ni", 3.93, 7.07, -9.85], ["Ni", 3.93, 9.37, -6.68], ["Ni", 4.02, 9.42, -9.22], ["Ni", 6.0, 8.26, -5.65], ["Ni", 3.93, 9.22, -4.21], ["Ni", 4.07, 9.28, 0.61], ["Ni", 3.96, 11.67, -10.46], ["Ni", 2.04, 12.9, -9.19], ["Ni", 4.0, 11.82, -5.65], ["Ni", 3.81, 11.66, -3.24], ["Ni", 4.01, 11.59, -0.63], ["Ni", 1.91, 12.7, 0.74], ["Ni", -0.11, 14.04, -9.52], ["Ni", -0.01, 16.39, -9.11], ["Ni", 2.06, 15.06, -5.53], ["Ni", -0.14, 16.27, -4.23], ["Ni", 1.99, 15.3, -0.73], ["Ni", 6.09, 5.77, -4.13], ["Ni", 1.99, 15.1, 4.13], ["Ni", 10.09, 7.97, -3.19], ["Ni", 7.9, 9.42, -4.2], ["Ni", 10.08, 8.12, -0.6], ["Ni", 6.05, 12.86, -11.52], ["Ni", 7.98, 9.27, 0.5], ["Ni", 8.08, 11.66, -10.49], ["Ni", 6.07, 12.79, -9.07], ["Ni", 8.1, 11.66, -5.54], ["Ni", 6.06, 12.84, -4.25], ["Ni", 8.01, 11.7, -0.65], ["Ni", 6.0, 15.23, -10.51], ["Ni", 3.89, 16.26, -9.12], ["Ni", 6.02, 15.17, -5.66], ["Ni", 3.99, 16.42, -4.32], ["Ni", 6.02, 15.13, -0.67], ["Ni", 3.89, 13.97, -0.13], ["Ni", 3.99, 18.67, -10.54], ["Ni", 8.09, 9.36, -13.91], ["Ni", 8.03, 9.27, -9.1], ["Ni", 10.09, 7.96, -5.6]]}, "run_times": ["relaxations with the learned potential PET-MAD, and not DFT, 4 runs (200 atoms): 23 to 102 s each on 4 vCPUs (AMD EPYC, Intel Xeon).", "PBEsol test for moments, in VASP, 4 runs (200 atoms): 869 to 1,828 s each on 32 vCPUs (AMD EPYC, Intel Xeon).", "PBEsol relaxation, in VASP, 10 runs (200 atoms): 922 to 4,967 s each on 32 vCPUs (AMD EPYC).", "r²SCAN single point with optical matrix elements, in VASP, 6 runs (200 atoms): 2,421 to 3,762 s each on 32 vCPUs (AMD EPYC, Intel Xeon).", "PBEsol single point with optical matrix elements, in VASP, 6 runs (200 atoms): 1,544 to 2,356 s each on 32 vCPUs (AMD EPYC, Intel Xeon).", "LDA single point with optical matrix elements, in VASP, 6 runs (200 atoms): 1,010 to 2,418 s each on 32 vCPUs (AMD EPYC, Intel Xeon)."]}